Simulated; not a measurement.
{"formula": "SrInUBr6", "space_group": "P-31c", "property": "magnetic ground state among collinear orders", "method": {"name": "r²SCAN+U (U = 1 eV on uranium)", "program": "dft", "known_error": "On oxides and halides of Ce and uranium we have tested it on only two measured magnets, which are too few to give its error."}, "notes": ["The moments are spins alone, and a site's is that within a sphere whose radius is about 0.4 of its atom's shortest bond.", "The values with spin–orbit coupling rest on a further run, with no atom moved and the spins started along c. All the others leave it out. A small change in an actinide's spin doesn't show that the coupling matters little.", "The moments on uranium are the spins alone, without the orbital moment, which opposes the spin and is usually as large or larger. The real moments on uranium, and their order, may be quite different, or they may vanish.", "In our tests on UO₂, CeO₂ and CeF₃, the gap in r²SCAN+U was about 1 to 3 eV too narrow (against the measured gaps in Chen and Kaltsoyannis, J. Phys. Chem. C 126, 11426, 2022; Lukens et al., Chemical Science, 2023; and Itoh et al., Journal of Luminescence, 2009).", "With spin–orbit coupling a gap in r²SCAN+U is usually too narrow, so it needn't be nearer the real one than the gap without."], "caution": "Some of these results are doubtful; see the notes after them.", "structure": {"cell": {"a": 7.781, "c": 13.726}, "sites": [["Sr", "2c", "1/3", "2/3", 0.25], ["In", "2b", 0, 0, 0], ["U", "2d", "2/3", "1/3", 0.25], ["Br", "12i", 0.0121, 0.3678, 0.6291]], "relaxed_in": "r²SCAN+U (U = 1 eV on uranium)", "starting_structure": "a calculated one from the Alexandria database"}, "values": {"magnetic_order": "ferromagnetic", "kind_of_order_is_decided_in_this_method": false, "net_moment_μB_per_formula_unit": 3.0, "magnetisation_T": 0.097, "site_moments_μB": {"U": 2.79}, "with_spin_orbit": {"sizes_of_spin_moments_μB": {"U": 2.68}, "net_spin_moment_μB_per_formula_unit": 2.9}, "without_it_on_the_same_k_points": {"sizes_of_spin_moments_μB": {"U": 2.79}, "net_spin_moment_μB_per_formula_unit": 3.0}, "list_of_orders": [{"order": "parallel spins", "energy_meV_per_magnetic_atom": 0}, {"order": "spins opposed in none of the U–U pairs at 7.78 Å and all at 8.20 Å", "energy_meV_per_magnetic_atom": 0.0}, {"order": "spins opposed in none of the U–U pairs at 7.78 Å and half at 8.20 Å", "energy_meV_per_magnetic_atom": 0.0}, {"order": "spins opposed in 2/3 of the U–U pairs at 7.78 Å and 1/3 at 8.20 Å", "energy_meV_per_magnetic_atom": 0.1}]}, "ground_state": {"method": "r²SCAN+U", "program": "dft", "energy_above_hull_meV_per_atom": 37}, "notes_on_the_results": {"notes": ["By their coarse meshes of k-points, the list's energies can be several meV off.", "The magnetic order is undecided, since the lowest states are too close to rank with confidence. One of them has opposed spins and no net moment, and the values are for another. The spins lie 7.8 Å or more apart and hardly couple, so they would be paramagnetic at all but the lowest temperatures.", "This is the lowest state found from seven collinear starts. The list's distances and energies, per U, are from rougher runs with fewer k-points, on the structure relaxed from parallel spins. With the full k-points, and relaxed only where that promised a gain, the best other state lies 0.1 meV per U higher. The gap depends on the order: in r²SCAN+U and on the same k-points, another state, with opposed spins and no net moment, has a gap that is 0.10 eV wider. The list leaves out further states, from +0.1 up.", "The electrons with a U may settle in several states, and this is the lowest that a search found in this cell."]}}